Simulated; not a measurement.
{"subject": "A step of wet etching: the Si–Si bond of Si(SiH₃)₂F–SiH₃, attacked in water by H₂O₂ with HCl, as an oxidant, with 3 further water molecules", "context": "The cluster is a free molecule that stands for one site of silicon, with no lattice to hold it. The etchant is met in the SC-2 clean. Clusters and etchants are crossed systematically, so this needn't be a workable etch, and one step's rate isn't a film's etch rate.", "cluster_smiles": "F[Si:1]([SiH3])([SiH3])[SiH3:2]", "etchant_smiles": "[OH:3][OH:4].Cl", "numbered_atoms": "1 is the centre, 2 leaves it, and 3 or an atom like it attacks, and parts from 4. Protons on N, O, S and halogens are free to move, so the names are of the starting forms.", "total_charge": 0, "method": {"search": "A learned potential (OrbMol-v2), with a correction for the solvent that we fitted to DFT, searched at random for the complexes, intermediates and saddles, with protons passing directly or by way of the other molecules. It kept only paths on which the named etchant breaks the named bond, though a water may bind the centre too, and which leave the cluster's other bonds whole. So an attack by another of the molecules, on another bond or on a capping group may be faster. Most of that search ran on a quicker network that we taught to copy the potential, which then refined the lowest. All structures are closed shells, so no path by way of radicals, or of the solid's own electrons and holes, was searched.", "structures_and_vibrations": "B3LYP-D4 in PySCF, in a C-PCM continuum of water with SMD's radii (but at least 2 Å for metals), then converged the lowest candidates, followed each saddle downhill to both its ends by relaxations in short steps, and gave the vibrations, by differences of its forces. Its basis is def2-SVP on H to F, and def2-TZVP on heavier atoms without the main groups' f functions, with diffuse functions on N, chalcogens and halogens. Every structure, vibration and energy here is from DFT or beyond. ", "energies": "Final energies are single points by PySCF, in the def2-TZVPD basis with density fitting, in SMD's continuum of water at 25 °C, with SMD18's radii for Br and I and at least 2 Å for each metal. Elements past Kr have def2's scalar-relativistic core potentials, and there is no other relativity, no spin–orbit coupling and no counterpoise correction. The second continuum is C-PCM, with 1.2 times the van der Waals radii (1.32 Å for H, and at least 2.4 Å for metals) and no surface tensions. The values in a vacuum are on the same structures. There most ions with two or more negative charges don't bind their last electrons, which only the basis holds in. CCSD(T) is a composite estimate of its basis limit in a vacuum, with ωB97M-V's solvation energy added: Hartree–Fock in quadruple zeta, MP2's correlation extrapolated from triple and quadruple zeta (both by PySCF), and Psi4's DLPNO-CCSD(T) less its local MP2 in triple zeta, with its normal cut-offs, but for a tight one on pairs and looser ones on triples. The bases are jun-cc-pV(n+d)Z for H, B to F and Al to Cl, cc-pwCVnZ for the d block, and aug-cc-pwCVnZ less its highest diffuse shell for the heavier p block, with core potentials from Cu on. The d block's outer cores and the heavier p block's d shells are correlated, and other cores are frozen. On 14 small reactions of ours, the local approximation was 0.014 eV (0.6% of their mean size) from canonical CCSD(T) on average, and at most 0.04 eV (3%), and bound every complex a little too weakly.", "charges_and_bond_orders": "Charges, Wiberg's bond orders (both in intrinsic atomic orbitals) and frontier levels are ωB97M-V's in SMD. Atoms are numbered by their lines in that point's own structure, and angles are in degrees.", "free_energies": "A free energy adds to each method's energy the zero-point and thermal terms of a rigid rotor and harmonic oscillator, with Grimme's free-rotor entropy for soft modes, at 1 mol/L. Each state is the lowest arrangement that was found for it, with no symmetry number or entropy of conformers, so values are for one bond. Changes of conformer and of hydrogen bonds, the moves of protons away from an intermediate's centre or within the reactants' and products' complexes, and a metal's uptake of water are all taken to be fast.", "barriers_and_rates": "The barrier is the largest rise in free energy along the path, from the separate reactants, their complex, or any intermediate that is reached before that rise's top. B3LYP-D4, with estimated thermal terms, judges which minima off the path are so reached. But where such a minimum seemed deep enough to raise the barrier, and its way in lay within about 30 kJ/mol of that top, ωB97M-V at 25 °C settles it for all methods. Every method's barrier is along the path that is lowest by ωB97M-V, which needn't be its own lowest. Rates are Eyring's, with no tunnelling or recrossing. The continuum is that of pure water at 25 °C at every temperature, which is a rough stand-in for a hot or concentrated bath, and its own entropy is counted in the energy. Bringing molecules together costs a gas's entropy here, so a barrier from the separate reactants probably grows too fast with temperature, by roughly 15 kJ/mol in 100 K, and these rates give no reliable activation energy."}, "known_errors": "These calculations missed their check against measurements, in every method. On 31 measured rates of molecules in water, ωB97M-V's barriers are 13 kJ/mol (17%) off on average, which is over a hundredfold in rate. It orders 49 of 53 clearly different pairs of molecules' rates rightly, but its differences are about as far off as the measured ones are large. Against 19 etch rates of Si, Ge and their compounds, each taken as one site's barrier, it's 27 kJ/mol (30%) off, and orders only 16 of 21 clear pairs rightly, so it doesn't predict selectivities. Its 22 activation energies are 30 kJ/mol (51%) too low on average. No molecule tested an oxidation, fluoride's attack on Si, or any bond of Si or Ge but Si–O, and nothing tested HfO₂, ZrO₂, a low-k film or any III–V compound but AlN. For Si–Si and Si–H bonds, ωB97M-V's barriers are 4 kJ/mol (5%) off on average against five etch rates of silicon, in baths with no oxidant. In our oxidations by peroxides, ωB97M-V is on average 14 kJ/mol (about 12% of the barrier) above CCSD(T) at 100 highest saddles whose O–O is over 1.7 Å, by up to 49, but on average level with it at 292 shorter ones. So a barrier with a long O–O is probably too high, and its choice between two mechanisms with unlike O–O lengths is unreliable. The products' complex is the lowest oxidised form that was found, which may lie further steps beyond the last saddle. In our own tests, three new searches in place of the one, with an earlier and less thorough way of following them up, moved 102 barriers by 4 kJ/mol (6%) on average, 13 of them by over 10, and by at most 26. Converging and vibrating the structures again in a triple-zeta basis on every atom moved 21 smaller cases' barriers by 1.2 kJ/mol (1.4%) on average, and by at most 4. The forces leave out the grid's response. Adding it, on a finer grid, moved 34 structures' free energies by 0.3 kJ/mol on average (0.4% of a typical barrier), and by at most 3.", "separate_reactants": {"about": "The zero of every level is the cluster alone at 1 mol/L, and the etchant together with its waters at 1 mol/L, each in the continuum. That leaves out the coming together of Cl⁻, H₃O⁺ and H₂O₂ from a dilute bath, whose free energy is +42 kJ/mol by ωB97M-V at 1 mol/L, from three waters round each.", "cluster": {"centre": "Si2", "centre's_charge": 0.55, "centre's_neighbours": [{"atoms": "Si2–Si5", "group": "SiH₃, which leaves", "length_ang": 2.353, "bond_order": 0.97, "charge": 0.38}, {"atoms": "Si2–F1", "group": "F", "length_ang": 1.655, "bond_order": 0.59, "charge": -0.59, "hydrogen_bonds_accepted": 0, "angle_from_the_leaving_atom": 108}, {"atoms": "Si2–Si3", "group": "SiH₃", "length_ang": 2.353, "bond_order": 0.97, "charge": 0.38, "angle_from_the_leaving_atom": 111}, {"atoms": "Si2–Si4", "group": "SiH₃", "length_ang": 2.353, "bond_order": 0.97, "charge": 0.38, "angle_from_the_leaving_atom": 111}], "highest_filled_eV": -9.659, "lowest_empty_eV": 0.557}, "etchant_with_its_waters": {"molecules": "H₂O₂ + Cl⁻ + H₃O⁺ + 2 H₂O", "highest_filled_eV": -9.955}}, "mechanism": "oxidation in one step", "lowest_path_found": [{"point": "the reactants' complex", "molecules": "Si₄H₉F + H₂O₂ + Cl⁻ + H₃O⁺ + 2 H₂O", "free_energy_at_25_C_kJ_per_mol": {"ωB97M-V": 12.8, "PBE0-D3(BJ)": 18.9, "r²SCAN-D4": 21.4, "LC-ωPBE-D3(BJ)": 14.8, "ωB97M-V in C-PCM": 23.0}, "energy_without_thermal_terms_by_ωB97M-V_kJ_per_mol": -47.7, "centre": "Si2", "centre's_charge": 0.52, "centre's_neighbours": [{"atoms": "Si2–Si5", "group": "SiH₃, which leaves", "length_ang": 2.353, "bond_order": 0.97, "charge": 0.39}, {"atoms": "Si2–F1", "group": "F", "length_ang": 1.675, "bond_order": 0.54, "charge": -0.62, "hydrogen_bonds_accepted": 0, "angle_from_the_leaving_atom": 104}, {"atoms": "Si2–Si3", "group": "SiH₃", "length_ang": 2.352, "bond_order": 0.97, "charge": 0.39, "angle_from_the_leaving_atom": 115}, {"atoms": "Si2–Si4", "group": "SiH₃", "length_ang": 2.355, "bond_order": 0.97, "charge": 0.38, "angle_from_the_leaving_atom": 114}]}, {"point": "saddle 1", "what": "Between the two ends of its descents, Si2–O6 forms, Si5–O6 forms, Si2–Si5 breaks, O6–O7 breaks, H22 moves from O9 to O7 and H23 moves from O6 to O11.", "unstable_mode_per_cm": "480i", "that_mode_mostly_changes": ["O6–O7", "Si5–O6"], "free_energy_at_25_C_kJ_per_mol": {"ωB97M-V": 103.4, "PBE0-D3(BJ)": 98.7, "r²SCAN-D4": 70.0, "LC-ωPBE-D3(BJ)": 121.6, "ωB97M-V in C-PCM": 115.0}, "energy_without_thermal_terms_by_ωB97M-V_kJ_per_mol": 46.9, "centre": "Si2", "centre's_charge": 0.67, "centre's_neighbours": [{"atoms": "Si2–Si5", "group": "SiH₃, which leaves", "length_ang": 2.423, "bond_order": 0.77, "charge": 0.4}, {"atoms": "Si2–F1", "group": "F", "length_ang": 1.747, "bond_order": 0.43, "charge": -0.65, "hydrogen_bonds_accepted": 0, "angle_from_the_leaving_atom": 87}, {"atoms": "Si2–Si3", "group": "SiH₃", "length_ang": 2.357, "bond_order": 0.94, "charge": 0.36, "angle_from_the_leaving_atom": 119}, {"atoms": "Si2–Si4", "group": "SiH₃", "length_ang": 2.352, "bond_order": 0.95, "charge": 0.35, "angle_from_the_leaving_atom": 122}, {"atoms": "Si2–O6", "group": "O(O)", "length_ang": 1.846, "bond_order": 0.48, "charge": -0.51, "hydrogen_bonds_accepted": 1, "angle_from_the_leaving_atom": 74}], "other_changing_bonds": [{"atoms": "Si5–O6", "length_ang": 2.612, "bond_order": 0.14}, {"atoms": "O6–O7", "length_ang": 1.62, "bond_order": 0.77}, {"atoms": "O7–H22", "length_ang": 1.065, "bond_order": 0.58}, {"atoms": "O9–H22", "length_ang": 1.429, "bond_order": 0.25}]}, {"point": "the products' complex", "molecules": "Si₄H₉OF + H₃O⁺ + Cl⁻ + 3 H₂O", "free_energy_at_25_C_kJ_per_mol": {"ωB97M-V": -508.1, "PBE0-D3(BJ)": -478.7, "r²SCAN-D4": -490.1, "LC-ωPBE-D3(BJ)": -498.0, "ωB97M-V in C-PCM": -507.2}, "energy_without_thermal_terms_by_ωB97M-V_kJ_per_mol": -570.1, "centre": "Si2", "centre's_charge": 1.06, "centre's_neighbours": [{"atoms": "Si2–Si5", "group": "SiH₃(O), which leaves", "length_ang": 3.106, "bond_order": 0, "charge": 1.01}, {"atoms": "Si2–F1", "group": "F", "length_ang": 1.655, "bond_order": 0.57, "charge": -0.6, "hydrogen_bonds_accepted": 0}, {"atoms": "Si2–Si3", "group": "SiH₃", "length_ang": 2.353, "bond_order": 0.94, "charge": 0.36}, {"atoms": "Si2–Si4", "group": "SiH₃", "length_ang": 2.357, "bond_order": 0.94, "charge": 0.34}, {"atoms": "Si2–O7", "group": "O(Si)", "length_ang": 1.659, "bond_order": 0.73, "charge": -0.99, "hydrogen_bonds_accepted": 1}]}], "barrier": {"at_25_C_kJ_per_mol": {"ωB97M-V": 103.4, "PBE0-D3(BJ)": 98.7, "r²SCAN-D4": 70.0, "LC-ωPBE-D3(BJ)": 121.6, "ωB97M-V in C-PCM": 115.0}, "range_over_the_methods_kJ_per_mol": 51.6, "that_range_as_percent_of_ωB97M-V's_barrier": 50, "by_ωB97M-V_it_runs": "from the separate reactants to saddle 1", "its_parts_by_ωB97M-V_kJ_per_mol": {"energy_in_a_vacuum": 91.0, "the_continuum": -44.1, "zero_point_energy": 0.9, "thermal_enthalpy": -0.3, "minus_T_times_entropy": 55.9}, "the_same_rise_by_the_structures'_B3LYP-D4_kJ_per_mol": 90.8}, "rates": [{"celsius": 25, "barrier_by_ωB97M-V_kJ_per_mol": 103.4, "log10_of_the_rate_per_second_with_1_mol_per_L_of_etchant_with_its_parts_together": {"ωB97M-V": -5.3, "PBE0-D3(BJ)": -4.5, "r²SCAN-D4": 0.5, "LC-ωPBE-D3(BJ)": -8.5, "ωB97M-V in C-PCM": -7.3}}, {"celsius": 80, "barrier_by_ωB97M-V_kJ_per_mol": 114.1, "log10_of_the_rate_per_second_with_1_mol_per_L_of_etchant_with_its_parts_together": {"ωB97M-V": -4.0, "PBE0-D3(BJ)": -3.3, "r²SCAN-D4": 0.9, "LC-ωPBE-D3(BJ)": -6.7, "ωB97M-V in C-PCM": -5.7}}], "net_reaction": {"about": "That bond's reaction with the neutral reagent, between separate molecules in the continuum with no explicit water, each at 1 mol/L but for water, which is pure. The path's own products may differ from these, as by taking up water. Against eight measured equilibria, ωB97M-V's net reactions are 28 kJ/mol (109%) too favourable for the four in which HF replaces a borate's OH, and 6 (47%) off on average for the rest.", "smiles": "F[Si]([SiH3])([SiH3])[SiH3] + OO >> F[Si]([SiH3])([SiH3])O[SiH3] + O", "free_energy_at_25_C_kJ_per_mol": {"ωB97M-V": -517.8, "PBE0-D3(BJ)": -490.4, "r²SCAN-D4": -504.8, "LC-ωPBE-D3(BJ)": -506.5, "CCSD(T)": -526.7, "ωB97M-V in C-PCM": -520.0}, "energy_without_thermal_terms_by_ωB97M-V_kJ_per_mol": -533.5}, "starts_in_the_search": 9135, "series": ["Si–SiH₃, with F or SiH₃ on the centre, in which what changes is the number of SiH₃ groups on the centre", "MF with three M′H₃ groups, one of which leaves, in which what changes is the elements M and M′", "Si(SiH₃)₂F–SiH₃ with each etchant"], "structures_ang": {"the separate cluster": ["F -0.665 1.652 -1.387", "Si -0.177 0.442 -0.370", "Si -0.262 -1.583 -1.567", "Si 2.020 0.928 0.317", "Si -1.659 0.408 1.457", "H 0.639 -1.534 -2.748", "H 0.185 -2.668 -0.656", "H -1.647 -1.870 -2.024", "H 2.937 0.975 -0.852", "H 2.462 -0.149 1.241", "H 2.073 2.232 1.028", "H -1.228 -0.676 2.378", "H -1.630 1.705 2.182", "H -3.047 0.138 1.001"], "the reactants' complex": ["F 2.176 -2.320 -3.029", "Si 1.171 -1.329 -2.126", "Si 1.650 0.837 -2.909", "Si 1.834 -1.723 0.099", "Si -0.992 -2.111 -2.619", "O 1.221 1.670 2.546", "O 1.243 2.189 1.209", "Cl -0.709 0.508 -0.550", "O -1.309 1.211 3.171", "O -2.382 2.572 1.283", "O -1.733 -1.025 2.017", "H 2.139 1.723 -1.823", "H 0.470 1.464 -3.556", "H 2.730 0.744 -3.935", "H 2.335 -0.491 0.760", "H 0.726 -2.285 0.913", "H 2.945 -2.718 0.101", "H -1.815 -1.082 -3.303", "H -0.878 -3.281 -3.539", "H -1.702 -2.570 -1.398", "H 1.809 0.891 2.508", "H 0.609 1.605 0.712", "H -0.329 1.376 3.014", "H -1.796 1.817 2.494", "H -1.483 0.255 2.819", "H -2.030 2.042 0.536", "H -3.347 2.491 1.223", "H -1.116 -1.736 2.255", "H -1.438 -0.723 1.126"], "saddle 1": ["F 3.364 -0.847 1.193", "Si 1.697 -0.463 0.839", "Si 0.802 -1.528 2.742", "Si 2.073 1.858 0.901", "Si 1.976 -1.747 -1.197", "O 0.072 -0.389 -0.033", "O -1.166 0.245 0.797", "Cl -2.940 -0.772 -3.129", "O -3.021 -1.190 -0.052", "O -1.543 2.537 -0.516", "O -0.636 0.791 -2.251", "H 1.820 -2.364 3.436", "H 0.301 -0.538 3.737", "H -0.343 -2.409 2.382", "H 0.829 2.643 1.128", "H 2.651 2.320 -0.394", "H 3.041 2.225 1.971", "H 0.943 -1.714 -2.261", "H 3.264 -1.305 -1.798", "H 2.122 -3.158 -0.746", "H -1.005 1.604 -1.788", "H -1.961 -0.374 0.451", "H -0.253 0.250 -1.481", "H -2.849 -2.127 0.139", "H -3.033 -1.120 -1.043", "H -2.454 2.869 -0.566", "H -0.994 3.293 -0.246", "H -1.445 0.254 -2.607", "H -1.314 1.156 0.390"], "the products' complex": ["F 1.263 2.955 -1.636", "Si 1.180 1.634 -0.643", "Si 2.882 0.223 -1.449", "Si 1.378 2.551 1.519", "Si -1.911 1.352 -0.534", "O -0.183 -2.628 -0.326", "O -0.332 1.027 -0.957", "Cl 1.456 -0.822 1.416", "O -2.346 -2.573 0.984", "O -1.450 -0.624 2.622", "O -0.568 -1.334 -2.504", "H 4.020 0.221 -0.498", "H 2.419 -1.163 -1.695", "H 3.374 0.778 -2.743", "H 0.331 2.073 2.451", "H 1.258 4.035 1.418", "H 2.723 2.246 2.067", "H -2.606 0.062 -0.348", "H -1.928 2.150 0.713", "H -2.548 2.116 -1.631", "H 0.421 -2.037 0.230", "H 0.097 -1.491 -3.193", "H -1.103 -2.636 0.169", "H -2.119 -1.859 1.641", "H -3.067 -2.207 0.448", "H -0.315 -2.153 -1.230", "H -0.509 -0.618 2.327", "H -1.415 -0.854 3.563", "H -0.402 -0.425 -2.179"]}, "run_times": ["search by a learned potential (OrbMol-v2) plus a model of solvation (29 atoms): 535 s on 32 vCPUs (AMD EPYC).", "convergence of saddles, with the descents to their ends, by B3LYP-D4 in C-PCM water, in PySCF, 2 runs (29 atoms): 1,775 to 6,337 s each on 16 vCPUs (AMD EPYC).", "relaxation of the lowest candidates by B3LYP-D4 in C-PCM water, in PySCF, 2 runs (29 atoms): 538 to 540 s each on 16 vCPUs (AMD EPYC).", "vibrations by B3LYP-D4 in C-PCM water, in PySCF, 3 runs (29 atoms): 795 to 1,269 s each on 32 vCPUs (AMD EPYC).", "search by a learned potential (OrbMol-v2) plus a model of solvation, 3 runs (14 to 15 atoms): 19 to 351 s each on 16 vCPUs (AMD EPYC).", "relaxation of the lowest candidates by B3LYP-D4 in C-PCM water, in PySCF, 5 runs (3 to 15 atoms): 17 to 183 s each on 4 vCPUs (AMD EPYC).", "vibrations by B3LYP-D4 in C-PCM water, in PySCF, 2 runs (14 to 15 atoms): 118 to 146 s each on 16 vCPUs (AMD EPYC).", "vibrations by B3LYP-D4 in C-PCM water, in PySCF, 3 runs (3 to 15 atoms): 7 to 344 s each on 4 vCPUs (AMD EPYC).", "search by a learned potential (OrbMol-v2) plus a model of solvation, 2 runs (3 to 4 atoms): 10 to 60 s each on 4 vCPUs (AMD EPYC).", "def2-TZVPD single points in PySCF, in four functionals in SMD water, and in ωB97M-V also in C-PCM and a vacuum, 3 runs (29 atoms): 649 to 773 s each on 8 vCPUs (AMD EPYC, Intel Xeon).", "def2-TZVPD single points in PySCF, in four functionals in SMD water, and in ωB97M-V also in C-PCM and a vacuum, 5 runs (3 to 15 atoms): 18 to 175 s each on 4 vCPUs (AMD EPYC)."]}